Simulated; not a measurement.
{"formula": "Fe4CoGa2", "space_group": "R-3m", "property": "electric field gradients and quadrupole couplings", "method": {"name": "r²SCAN", "program": "dft", "known_error": "In our tests on 74 crystals, none a known magnet or with a U, 83 quadrupole couplings lay typically 10% from the measured ones, but small ones can be far off, and in four salts with nearly degenerate d orbitals Fe's Mössbauer splittings were mostly 1.6 to 3 times too large."}, "notes": ["The gradients are for atoms at rest. Vzz is the tensor's principal value of largest size. A coupling is the size of eQVzz/h, for the isotope's tabulated quadrupole moment Q (Stone, IAEA, INDC(NDS)-0833, 2021). A site's number counts its element's sites in the structure's order.", "The gradients are those of the magnetic state, whose order, uneven filling of the orbitals or slight distortion can give a site a gradient or an asymmetry that the structure's symmetry forbids. Where it makes a site's atoms differ, the largest is given. An NQR line leaves out the hyperfine field of that order, which would split it.", "The remaining notes are on the crystal's structure and ground state.", "r²SCAN puts the magnetic metals Cr, Fe and Co too low in energy beside many of their compounds, so one that has been made can seem unstable, most of all where that element is among its competing phases.", "r²SCAN can give a metal moments that are too large, or that the real one lacks, and can choose the wrong order."], "caution": "Some of these results are doubtful; see the notes after them.", "structure": {"cell": {"a": 4.099, "c": 17.492}, "sites": [["Fe", "6c", 0, 0, 0.137], ["Fe", "6c", 0, 0, 0.4326], ["Co", "3a", 0, 0, 0], ["Ga", "6c", 0, 0, 0.2812]], "relaxed_in": "r²SCAN", "starting_structure": "a calculated one from the Alexandria database"}, "values": {"sites": {"Fe1": {"Vzz_1e21_V_per_m2": 1.27, "asymmetry": 0.0}, "Fe2": {"Vzz_1e21_V_per_m2": 0.58, "asymmetry": 0.0}, "Co": {"Vzz_1e21_V_per_m2": -0.35, "asymmetry": 0.0, "isotope": "59Co", "quadrupole_coupling_size_MHz": 3.56, "highest_NQR_line_MHz": 0.763}, "Ga": {"Vzz_1e21_V_per_m2": 1.6, "asymmetry": 0.0, "Vzz_axis": "along c (towards a neighbouring Fe)", "isotope": "69Ga", "quadrupole_coupling_size_MHz": 6.6, "highest_NQR_line_MHz": 3.3}}}, "ground_state": {"method": "r²SCAN", "program": "dft", "energy_above_hull_meV_per_atom": 64, "magnetic_order": "ferromagnetic"}, "notes_on_the_results": {"notes": ["By Löwdin's projections, Ga's p orbital along the axis of Vzz holds 0.90 electrons, and the two across it 0.93 each on average. These counts move charge from anions to cations, so they compare only between sites with like neighbours, and to about 0.03 electron. In our tests an imbalance of under 0.2 electron followed the gradient poorly.", "At Fe1, Fe2 and Co, a coarser mesh of k-points may change the gradient by up to a quarter, or by 0.04 × 10²¹ V/m² where it is small."]}, "run_times": {"this_property": ["r²SCAN single point with electric field gradients, 2 runs (7 atoms, spin-polarised): 41 s (2,560 k-points) and 48 s (5,324 k-points) on 16 vCPUs (AMD EPYC).", "r²SCAN single point (7 atoms, 1,323 k-points, spin-polarised): 52 s on 4 vCPUs (AMD EPYC).", "Together these used 27 vCPU-minutes."]}}